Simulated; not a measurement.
{"formula": "Sc4RuZn", "space_group": "P4/mmm", "property": "magnetic ground state among collinear orders", "method": {"name": "r²SCAN", "program": "dft", "known_error": "On metals with no moment on V to Ni or in an f shell in our tests, it told rightly whether a magnet has a net moment or is an antiferromagnet in 4 of 7, gave moments to 7 of 18 that have no magnetic order, and made weak magnets' moments several times too large. Its competing phases and elements may have used any of our builds. Put on one zero, their energies agreed within 0.13 meV per atom in nine of ten, but about one magnetic run in fifty ended in another state."}, "notes": ["The moments are spins alone, and a site's is that within a sphere whose radius is about 0.4 of its atom's shortest bond.", "A label such as Sc1 counts that element's sites, in the structure's order."], "caution": "Some of these results are doubtful; see the notes after them.", "structure": {"cell": {"a": 3.257, "c": 11.484}, "sites": [["Sc", "2g", 0, 0, 0.3537], ["Sc", "2h", 0.5, 0.5, 0.1312], ["Ru", "1a", 0, 0, 0], ["Zn", "1d", 0.5, 0.5, 0.5]], "relaxed_in": "r²SCAN", "starting_structure": "a calculated one from the Alexandria database"}, "values": {"magnetic_order": "antiferromagnetic", "kind_of_order_is_decided_in_this_method": true, "net_moment_μB_per_formula_unit": 0.0, "site_moments_μB": {"Sc1": [0.24, -0.24], "Sc2": [0.04, -0.04]}, "list_of_orders": [{"order": "the ground state's order (spins opposed in none of the Sc1–Sc1 pairs at 3.26 Å, all at 3.36 Å and all at 8.12 Å)", "energy_meV_per_magnetic_atom": -12.9}, {"order": "spins opposed in none of the Sc1–Sc1 pairs at 3.26 Å, all at 3.36 Å and none at 8.12 Å", "energy_meV_per_magnetic_atom": -11.2}, {"order": "spins opposed in half of the Sc1–Sc1 pairs at 3.26 Å, all at 3.36 Å and all at 8.12 Å", "energy_meV_per_magnetic_atom": -1.8}, {"order": "spins opposed in half of the Sc1–Sc1 pairs at 3.26 Å, all at 3.36 Å and none at 8.12 Å", "energy_meV_per_magnetic_atom": -0.7}, {"order": "parallel spins (0.1 μB on Sc)", "energy_meV_per_magnetic_atom": 0}]}, "ground_state": {"method": "r²SCAN", "program": "dft", "energy_above_hull_meV_per_atom": 44}, "notes_on_the_results": {"notes": ["By their coarse meshes of k-points, the list's energies can be several meV off.", "Spins are parallel out to 3.26 Å, and opposed in all of the Sc1–Sc1 pairs at 3.36 Å and in none at 4.61 Å. The spins form alternating (001) layers, 3.4 to 8.1 Å apart. Only some starts reach its moments, and DFT often gives such a metal moments that the real one lacks, so this one's may not be real.", "This is the lowest state found from 13 collinear starts. The list's distances and energies, per magnetic atom, are from rougher runs with fewer k-points, on the structure relaxed from parallel spins. With the full k-points, and relaxed only where that promised a gain, this state lies 13.1 meV per magnetic atom below parallel spins. Relaxing this order promised next to no gain, so its structure is the one to which the parallel start relaxed. The list leaves out the state without moments, which lies at +3.3. The atoms that count as magnetic here are half of the Sc."]}}